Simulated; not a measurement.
{"formula": "C13H10N4O", "space_group": "P-1", "property": "electric field gradients and quadrupole couplings", "method": {"name": "r²SCAN+rVV10", "program": "dft", "known_error": "In our tests on 74 crystals, 83 quadrupole couplings of various elements lay typically 10% from the measured ones, and within 25% four times in five, though small ones can be far off."}, "notes": ["The gradients are for atoms at rest. Vzz is the tensor's principal value of largest size. A coupling is the size of eQVzz/h, for the isotope's tabulated quadrupole moment Q (Stone, IAEA, INDC(NDS)-0833, 2021). A site's number counts its element's sites in the structure's order.", "Our tests had no ²H, and no ¹⁴N in a molecule. Where water or a CH₃, NH₃ or NH₄ group turns, a measured coupling is an average, and can be far smaller.", "The remaining notes are on the crystal's structure and ground state.", "In a crystal of molecules, the gap in r²SCAN+rVV10 was typically 35 to 45% narrower than by G₀W₀ in our tests."], "caution": "Some of these results are doubtful; see the notes after them.", "values": {"sites": {"C1": {"Vzz_1e21_V_per_m2": -0.6, "asymmetry": 0.29}, "C2": {"Vzz_1e21_V_per_m2": -1.94, "asymmetry": 0.74}, "C3": {"Vzz_1e21_V_per_m2": 3.71, "asymmetry": 0.29}, "C4": {"Vzz_1e21_V_per_m2": 3.84, "asymmetry": 0.11}, "C5": {"Vzz_1e21_V_per_m2": 2.85, "asymmetry": 0.29}, "C6": {"Vzz_1e21_V_per_m2": 0.91, "asymmetry": 0.19}, "C7": {"Vzz_1e21_V_per_m2": -2.65, "asymmetry": 0.19}, "C8": {"Vzz_1e21_V_per_m2": -3.68, "asymmetry": 0.08}, "C9": {"Vzz_1e21_V_per_m2": -2.97, "asymmetry": 0.06}, "C10": {"Vzz_1e21_V_per_m2": 3.52, "asymmetry": 0.15}, "C11": {"Vzz_1e21_V_per_m2": 2.74, "asymmetry": 0.42}, "C12": {"Vzz_1e21_V_per_m2": 2.48, "asymmetry": 0.99}, "C13": {"Vzz_1e21_V_per_m2": 1.37, "asymmetry": 0.28}, "H1": {"Vzz_1e21_V_per_m2": 2.68, "asymmetry": 0.07, "isotope": "2H", "quadrupole_coupling_size_MHz": 0.185, "highest_NQR_line_MHz": 0.142}, "H2": {"Vzz_1e21_V_per_m2": 2.71, "asymmetry": 0.07, "isotope": "2H", "quadrupole_coupling_size_MHz": 0.187, "highest_NQR_line_MHz": 0.144}, "H3": {"Vzz_1e21_V_per_m2": 2.83, "asymmetry": 0.01, "isotope": "2H", "quadrupole_coupling_size_MHz": 0.196, "highest_NQR_line_MHz": 0.147}, "H4": {"Vzz_1e21_V_per_m2": 2.77, "asymmetry": 0.05, "isotope": "2H", "quadrupole_coupling_size_MHz": 0.192, "highest_NQR_line_MHz": 0.146}, "H5": {"Vzz_1e21_V_per_m2": 2.71, "asymmetry": 0.02, "isotope": "2H", "quadrupole_coupling_size_MHz": 0.187, "highest_NQR_line_MHz": 0.141}, "H6": {"Vzz_1e21_V_per_m2": 2.73, "asymmetry": 0.07, "isotope": "2H", "quadrupole_coupling_size_MHz": 0.188, "highest_NQR_line_MHz": 0.145}, "H7": {"Vzz_1e21_V_per_m2": 2.8, "asymmetry": 0.05, "isotope": "2H", "quadrupole_coupling_size_MHz": 0.193, "highest_NQR_line_MHz": 0.148}, "H8": {"Vzz_1e21_V_per_m2": 2.79, "asymmetry": 0.07, "isotope": "2H", "quadrupole_coupling_size_MHz": 0.193, "highest_NQR_line_MHz": 0.148}, "H9": {"Vzz_1e21_V_per_m2": 2.86, "asymmetry": 0.08, "isotope": "2H", "quadrupole_coupling_size_MHz": 0.198, "highest_NQR_line_MHz": 0.153}, "H10": {"Vzz_1e21_V_per_m2": 2.79, "asymmetry": 0.04, "isotope": "2H", "quadrupole_coupling_size_MHz": 0.193, "highest_NQR_line_MHz": 0.146}, "O": {"Vzz_1e21_V_per_m2": -14.0, "asymmetry": 0.41, "isotope": "17O", "quadrupole_coupling_size_MHz": 8.68, "highest_NQR_line_MHz": 2.53}, "N1": {"Vzz_1e21_V_per_m2": -7.52, "asymmetry": 0.36, "Vzz_axis": "towards a neighbouring C", "isotope": "14N", "quadrupole_coupling_size_MHz": 3.72, "highest_NQR_line_MHz": 3.12}, "N2": {"Vzz_1e21_V_per_m2": -6.92, "asymmetry": 0.1, "Vzz_axis": "at 90° to its shortest bond (to C)", "isotope": "14N", "quadrupole_coupling_size_MHz": 3.42, "highest_NQR_line_MHz": 2.65}, "N3": {"Vzz_1e21_V_per_m2": 9.82, "asymmetry": 0.41, "Vzz_axis": "at 57° to its shortest bond (to C)", "isotope": "14N", "quadrupole_coupling_size_MHz": 4.85, "highest_NQR_line_MHz": 4.14}, "N4": {"Vzz_1e21_V_per_m2": 4.11, "asymmetry": 0.94, "Vzz_axis": "towards a neighbouring N", "isotope": "14N", "quadrupole_coupling_size_MHz": 2.03, "highest_NQR_line_MHz": 2.0}}}, "structure": {"cell": {"a": 4.747, "b": 8.028, "c": 14.185, "alpha": 78.48, "beta": 85.68, "gamma": 77.82}, "sites": [["C", "2i", 0.0121, 0.5011, 0.2993], ["C", "2i", 0.024, 0.5987, 0.2046], ["C", "2i", 0.1519, 0.1582, 0.9242], ["C", "2i", 0.2123, 0.449, 0.6373], ["C", "2i", 0.2307, 0.8432, 0.7447], ["C", "2i", 0.2504, 0.2401, 1.0003], ["C", "2i", 0.2593, 0.3663, 0.3032], ["C", "2i", 0.3422, 0.7497, 0.3905], ["C", "2i", 0.3594, 0.706, 0.8119], ["C", "2i", 0.358, 0.8766, 0.652], ["C", "2i", 0.3863, 0.2266, 0.372], ["C", "2i", 0.4239, 0.2094, 0.7695], ["C", "2i", 0.4245, 0.3064, 0.6708], ["H", "2i", 0.0298, 0.9247, 0.7635], ["H", "2i", 0.0744, 0.8515, 0.0649], ["H", "2i", 0.1149, 0.3671, 0.003], ["H", "2i", 0.2232, 0.52, 0.5641], ["H", "2i", 0.2428, 0.1562, 0.0709], ["H", "2i", 0.2821, 0.0294, 0.9233], ["H", "2i", 0.2511, 0.9837, 0.5993], ["H", "2i", 0.2805, 0.2026, 0.4424], ["H", "2i", 0.278, 0.6689, 0.8847], ["H", "2i", 0.4709, 0.2591, 0.9836], ["O", "2i", 0.3796, 0.91, 0.1979], ["N", "2i", 0.1537, 0.7919, 0.4431], ["N", "2i", 0.1806, 0.2586, 0.827], ["N", "2i", 0.2499, 0.5374, 0.1511], ["N", "2i", 0.3918, 0.3956, 0.2128]], "relaxed_in": "r²SCAN+rVV10", "starting_structure": "a measured one from the Crystallography Open Database"}, "ground_state": {"method": "r²SCAN+rVV10", "program": "dft", "energy_above_hull_meV_per_atom": 234, "magnetic_order": "none"}, "notes_on_the_results": {"notes": ["By Löwdin's projections, N1's p orbital along the axis of Vzz holds 1.49 electrons, and the two across it 1.13 each on average; N2's p orbital along the axis of Vzz holds 1.52 electrons, and the two across it 1.19 each on average; N3's p orbital along the axis of Vzz holds 0.96 electrons, and the two across it 1.44 each on average. These counts move charge from anions to cations, so they compare only between sites with like neighbours, and to about 0.03 electron. In our tests such counts followed large changes of a gradient, but not always those of about 10%.", "Where the asymmetry is near 1, Vzz's sign and axis say little.", "The remaining notes are on the crystal's structure and ground state.", "Its volume ends 7% smaller than in the measured structure from which it began. The calculation leaves out thermal and zero-point expansion."]}, "run_times": {"this_property": ["r²SCAN+rVV10 single point with electric field gradients (56 atoms, 96 k-points): 28 s on 16 vCPUs (AMD EPYC).", "r²SCAN+rVV10 single point (56 atoms, 96 k-points): 35 s on 16 vCPUs (AMD EPYC).", "Together these used 17 vCPU-minutes."]}}